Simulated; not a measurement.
{"formula": "SrLaPt2", "space_group": "Amm2", "property": "surface energy and work function", "of": {"face": "(0 1 1)", "terminations": ["half a plane of La, with Sr at 1.05 Å beneath it as cut", "half a plane of La, with Pt at 1.09 Å beneath it as cut"]}, "method": {"name": "r²SCAN on a slab", "program": "dft", "known_error": "In our r²SCAN tests, work functions were 0.2 eV too low on average and up to 0.7 (37 faces of 16 crystals), and five elements' mean surface energies within 21% of measurement; compounds' are untested."}, "notes": ["The surface stress is rough: in our test on one face of a metal, it went from 0.8 to 1.9 N/m with the mesh and the thickness.", "The cut leaves half of one plane on each side, and a face that ends in a whole plane can have very different values.", "The cut breaks 13.0 La–Pt (3.08 to 3.20 Å) and 11.2 Sr–Pt (3.11 to 3.24 Å) bonds per nm², for the two new faces together.", "The slab's two sides differ, so its energy and stress are their means, and any pair of numbers is in the order of the terminations.", "The slab is bare and stoichiometric. A learned potential (PET-OMat) chose its cut and starting positions, from which r²SCAN relaxed it, with its middle held. A reconstruction may have been missed, and no other thickness was tried.", "The values leave out spin–orbit coupling."], "values": {"mean_surface_energy_J_per_m2": 1.05, "work_function_eV": [2.68, 2.74], "mean_tensile_surface_stress_averaged_over_directions_N_per_m": 0.5, "outer_atoms_move_out_from_slab_middle_A": [{"La": -0.29}, {"La": -0.26}]}, "structure": {"cell": {"a": 4.503, "b": 4.063, "c": 11.231}, "sites": [["Sr", "2a", 0, 0, 0], ["La", "2b", 0.5, 0, 0.2744], ["Pt", "2a", 0, 0, 0.7246], ["Pt", "2b", 0.5, 0, 0.5597]], "relaxed_in": "r²SCAN", "starting_structure": "a calculated one from the Alexandria database", "slab": {"atoms": 32, "thickness_A": 15.3, "surface_cell": {"a": 4.5, "b": 11.94, "gamma": 90.0}}}, "ground_state": {"method": "r²SCAN", "program": "dft", "energy_above_hull_meV_per_atom": 34, "magnetic_order": "none"}, "notes_on_the_results": {"notes": ["Another cut of this face gives 0.98 J/m², as the mean of its two sides.", "The remaining notes are on the crystal's structure and ground state.", "The crystal lies 34 meV per atom above another structure of this formula, one built by analogy with a form of SrLaGa₂, in space group P2_1/m."]}, "run_times": {"this_property": ["The learned potential PET-OMat, first guess at the structure, which DFT may not use (4 atoms): 5 s on 4 vCPUs (AMD EPYC).", "The learned potential PET-OMat, screening and relaxations of candidate slabs, 3 runs (at most 112 atoms): from 18 s (1 face) to 97 s (13 faces) on 16 vCPUs, summing to 2.3 min.", "r²SCAN relaxation in a fixed cell, 5 runs (cell with vacuum): from 11 s (12 atoms, 72 k-points, 4 steps) to 3.0 min (32 atoms, 32 k-points, 5 steps) on 16 vCPUs, summing to 5.4 min.", "r²SCAN single point, 7 runs: from 12 s (8 atoms, 1,050 k-points) to 2.6 min (24 atoms, 70 k-points, cell with vacuum) on 16 vCPUs, summing to 7.6 min.", "r²SCAN single point, 3 runs (4 atoms): from 90 s (2,940 k-points) to 1.9 min (2,040 k-points) on 4 vCPUs (Intel Xeon), summing to 5.4 min.", "Together these used 4.4 vCPU-hours.", "These runs were for 5 cuts of its faces together."]}}